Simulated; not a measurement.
{"formula": "Sr2LaInSe4", "space_group": "P2/m", "property": "band gap under pressure", "method": {"name": "r²SCAN+rVV10, from cells of slightly less and more volume with the shape and atoms relaxed, at 0 K", "program": "dft", "known_error": "In our tests of r²SCAN on nine mostly stiff crystals without moments, the gap's dE/d ln V was on average 1.0 eV from the measured one and its dE/dP 7 meV per GPa, though a soft crystal's error per GPa can be many times that."}, "caution": "The crystal's structure or ground state is in some doubt; see the notes after the results.", "values": {"gap_slope_with_pressure_meV_per_GPa": -122, "gap_slope_with_log_volume_eV": 5.52, "least_direct_gap_slope_with_log_volume_eV": 4.55, "hydrostatic_bulk_modulus_GPa": 45.2}, "structure": {"cell": {"a": 7.468, "b": 4.416, "c": 7.806, "beta": 108.85}, "sites": [["Sr", "1a", 0, 0, 0], ["Sr", "1f", 0, 0.5, 0.5], ["La", "1e", 0.5, 0.5, 0], ["In", "1g", 0.5, 0, 0.5], ["Se", "2m", 0.2561, 0, 0.7621], ["Se", "2n", 0.2491, 0.5, 0.232]], "relaxed_in": "r²SCAN+rVV10", "starting_structure": "a calculated one from the Alexandria database"}, "ground_state": {"method": "r²SCAN+rVV10", "program": "dft", "energy_above_hull_meV_per_atom": 109, "band_gap_eV": 0.17, "magnetic_order": "none"}, "notes_on_the_results": {"notes": ["With 1% less and more volume (steps of 0.01 in ln V), and the shape and atoms relaxed, the pressure changes by +0.46 and −0.44 GPa, which is a bulk modulus of 45.2 GPa. Each 1% of volume changes a by 0.40%, b by 0.34% and c by 0.26%, and the angles too.", "The r²SCAN+rVV10 gap changes by −56 meV when squeezed and by +55 meV when stretched, so dE/d ln V is 5.52 eV and dE/dP is −122.0 meV per GPa.", "The least direct gap changes by −46 meV when squeezed and by +45 meV when stretched, so its dE/d ln V is 4.55 eV and its dE/dP is −100.7 meV per GPa.", "The remaining notes are on the crystal's structure and ground state.", "In r²SCAN+rVV10, a gap as narrow as this crystal's is often half the real one, or less."]}, "run_times": {"this_property": ["r²SCAN+rVV10 relaxation in a fixed cell, 7 runs (8 atoms, 168 k-points): from 8 s (1 step) to 17 s (3 steps) on 16 vCPUs (AMD EPYC), summing to 81 s.", "r²SCAN+rVV10 single point with band energies, 3 runs (8 atoms, 96 k-points): from 8 s to 15 s (both of those: bands at 136 k-points) on 16 vCPUs (AMD EPYC), summing to 36 s.", "Together these used 31 vCPU-minutes."]}}